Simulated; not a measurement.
{"fragment": "CCHCHCCCHCC", "formula": "C8H3", "face": "Ir(211)", "about": "Part of a network of reactions for the thermal atomic layer deposition of Ir on itself. The slab was cut from the crystal at rev-vdW-DF2's lattice (a = 3.859 Å), and is 8.5 Å thick, with its lowest 50% of atoms held. It has (111) terraces three atoms wide, between (100) steps. In rev-vdW-DF2's tests of this slab with Cl, CO and an adatom, a finer k-mesh than the energies' moved an energy of adsorption by up to 0.008 eV (0.4%), a wider cell (where the site was the same) by 0.009 eV (0.5%), and more held layers by 0.02 eV (1.2%), where the percentages are of those energies' mean size.", "method": "Plane-wave PAW DFT. rev-vdW-DF2 made the structures and vibrations, from starts that learned potentials proposed, and r²SCAN+rVV10, optB88-vdW and RPBE are single points on those structures. optB88-vdW is close kin to rev-vdW-DF2, so their agreement shows little, and RPBE has no dispersion, so it binds large fragments too weakly. A star marks what is adsorbed. Each fragment is alone in its cell on a clean face, where a film that grows is crowded and rough. Energies are electronic, with no zero-point energy unless they say so. The slab is Ir72, with its lowest 36 atoms held, in a cell of 1.09 nm² by 25 Å, with a dipole correction. Its k-mesh is 2×2 shifted for structures and 3×3 shifted for energies, which are extrapolated from a Gaussian smearing of 0.2 eV. Each energy had a search for lower electronic states. rev-vdW-DF2's also tested for a magnet, and the other methods have spin only where it found one. Free molecules and solids were relaxed in rev-vdW-DF2 too, in cells and meshes of their own, and each method has one cutoff for them and the slab. Atoms count as bonded within 1.22 times the sum of their covalent radii plus 0.1 Å, and hollows of different stacking aren't told apart. Wavenumbers are with the slab held still, so by the reduced mass the stretch of a bond to one of its atoms is too low, by up to about half where that atom is much the lighter.", "search": "The learned potential PET-MAD relaxed 112 starts, which were made by docking it at random sites. It then tried 96 changes to the lowest. Another learned potential relaxed 144 more starts. DFT relaxed 5 of the proposed structures.", "known_errors": ["Against 9 binding energies of H, O and small molecules on Ru, Rh and Ir, derived from measurements, the mean absolute error was 0.33 eV (29% of the mean size) in rev-vdW-DF2, 0.49 (43%) in r²SCAN+rVV10, 0.33 (29%) in optB88-vdW and 0.29 (25%) in RPBE. In rev-vdW-DF2, all of them were too strong. RPBE's error is mostly that of NH₃ and two alkanes, which it binds too weakly or not at all. In rev-vdW-DF2, 7 differences between them of over 0.2 eV (0.61 on average) were 25% off, and 100% had the right sign. So rev-vdW-DF2 missed our pass mark (0.2 eV and 25%, with differences under 50% off and 85% right in sign). Trends between faces are barely tested. No measured case had a halogen, a precursor or a large ligand, or was on Mo or a compound.", "A random 75 early fragments were searched again, about three times as hard and from another seed. In rev-vdW-DF2 that found a state over 0.1 eV lower (3% of a mean formation energy) in 6 of them, by at most 0.8 eV. The larger ones among them had had about 50 to 65 starts on PET-MAD, where later ones have 112."], "first_starts_that_became_something_else_on_PET-MAD": {"cyclo[C(CHCHC)CCCHC]*": 3, "cyclo[CCCH(CC)CCHCH]*": 2, "cyclo[CCCCHCCCHCH]*": 2, "CCCHCCCHCC* + H*": 1, "others": 6}, "formation_energy_eV": {"reaction": "8 CH4(g) → CCHCHCCCHCC* + 14.5 H2(g)", "rev-vdW-DF2": 8.79, "r²SCAN+rVV10": 9.71, "optB88-vdW": 9.05, "RPBE": 11.24, "range": "2.45 eV, 25% of their mean size (0.92 eV without RPBE)", "signs": "agree"}, "in_rev-vdW-DF2": {"bonded": "C to 3 Ir; C to 2 Ir (×4); C to 1 Ir", "bonds_to_the_slab_Å": {"C1–Ir(s)": [2.03, 2.09, 2.26], "C2–Ir(s)": [2.07, 2.22], "C3–Ir(s)": [2.27], "C5–Ir(s)": [2.06, 2.15], "C6–Ir(s)": [2.04, 2.46], "C11–Ir(s)": [1.92, 1.99]}, "own_bonds_Å": {"C1–C2": 1.46, "C2–C3": 1.49, "C3–C5": 1.44, "C5–C6": 1.42, "C6–C7": 1.44, "C7–C9": 1.39, "C9–C11": 1.43}, "bader_charge_e": -1.04, "bader_charges_e": {"C1": -0.34, "C2": -0.17, "C3": -0.03, "C5": -0.23, "C6": -0.17, "C7": 0.02, "C9": 0.01, "C11": -0.32}, "work_function_eV": {"clean": 5.53, "with_it": 4.8}, "d_band_centre_of_the_bonded_atoms_when_clean_eV": -2.05, "largest_move_of_a_slab_atom_Å": 0.51, "wavenumbers_cm-1": "88 172 237 272 327 349 387 408 429 444 488 502 517 528 620 666 743 760 841 886 931 940 1080 1091 1120 1142 1243 1329 1392 1425 3013 3065 3087", "poses_and_their_eV_above_it_on_the_structures_mesh": [["C to 3 Ir; C to 2 Ir (×4); C to 1 Ir", 0.0], ["C to 4 Ir; C to 2 Ir (×2); C to 1 Ir (×2)", 0.17], ["C to 3 Ir; C to 2 Ir (×2); C to 1 Ir (×2); C to 4 Ir", 0.2], ["C to 3 Ir (×2); C to 2 Ir (×2); C to 1 Ir (×2)", 0.31], ["C to 2 Ir; C to 1 Ir (×3); C to 3 Ir", 0.5]], "structure_Å": "C1 0.00 0.00 0.58; C2 1.18 0.85 0.62; C3 2.50 0.57 1.28; H4 2.60 -0.35 1.88; C5 3.57 1.53 1.27; C6 4.91 1.64 1.71; C7 5.57 1.49 2.98; H8 5.05 1.61 3.93; C9 6.89 1.07 2.89; H10 7.49 0.83 3.77; C11 7.37 0.89 1.56; Ir(s) 1.15 -0.14 -1.36; Ir(s) 8.50 0.01 0.29; Ir(s) -0.25 -1.94 0.05; Ir(s) 1.41 2.48 -0.63; Ir(s) 3.65 0.60 -0.67; Ir(s) 3.88 3.19 0.09; Ir(s) 6.15 1.45 0.10"}, "run_times": ["a search for a fragment's poses with the learned potential PET-MAD (83 atoms): 970 s on 16 vCPUs (Intel Xeon).", "relaxations with a learned potential, and not DFT (83 atoms): 24 s on one shared H100.", "rev-vdW-DF2 relaxation of a slab, 6 runs (72 to 83 atoms): 37 to 125 s each on 16 vCPUs (AMD EPYC).", "rev-vdW-DF2 single point on a slab, with a search for lower electronic states, 3 runs (72 to 83 atoms): 23 to 482 s each on 16 vCPUs (AMD EPYC, Intel Xeon).", "r²SCAN+rVV10 single point on a slab, with a search for lower electronic states, 2 runs (72 to 83 atoms): 120 to 608 s each on 16 vCPUs (AMD EPYC, Intel Xeon).", "optB88-vdW single point on a slab, with a search for lower electronic states, 2 runs (72 to 83 atoms): 48 to 87 s each on 16 vCPUs (AMD EPYC, Intel Xeon).", "RPBE single point on a slab, with a search for lower electronic states, 2 runs (72 to 83 atoms): 37 to 148 s each on 16 vCPUs (AMD EPYC, Intel Xeon).", "rev-vdW-DF2 force constants of an adsorbate by finite differences in the DFT code, 2 runs (83 atoms): 1,549 to 1,747 s each on 16 vCPUs (Intel Xeon)."]}